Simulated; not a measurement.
{"formula": "MgTi4AlN2", "space_group": "P-6m2", "property": "relaxed structure and formation energy", "method": {"name": "r²SCAN", "program": "dft", "known_error": "On compounds other than oxides and halides in our tests, it missed measured formation enthalpies by 0.06 eV per atom and volumes by 1.6% on average. Its competing phases and elements may have used any of our builds. Put on one zero, their energies agreed within 0.13 meV per atom in nine of ten, but about one magnetic run in fifty ended in another state."}, "notes": ["A learned potential took the relaxation's first steps, and DFT finished it. No distortion of lower symmetry was looked for, except any that an order of spins or orbitals brings, so the crystal may be unstable against one.", "The hull is built from a list of measured and predicted phases of these elements, in the same method. Most of those were relaxed by a learned potential and then loosely by DFT, which in a few left the potential's cell as it was.", "In our tests the cohesive energies of 22 transition metals missed by 0.4 eV per atom on average, and a compound carries its elements' errors in proportion.", "The states at the Fermi level are averaged over about 0.1 eV.", "A label such as Ti1 counts that element's sites, in the structure's order.", "The formation energy is relative to hcp Mg, ω-Ti (lower in r²SCAN than its usual form), fcc Al and N₂ molecules.", "Our list of phases has no other structure of this formula, so none was compared."], "structure": {"cell": {"a": 3.008, "c": 14.084}, "sites": [["Mg", "1a", 0, 0, 0], ["Ti", "2g", 0, 0, 0.3418], ["Ti", "2h", "1/3", "2/3", 0.1797], ["Al", "1d", "1/3", "2/3", 0.5], ["N", "2i", "2/3", "1/3", 0.259]], "relaxed_in": "r²SCAN", "before_relaxation": {"source": "a calculated one from the Open Quantum Materials Database", "space_group": "P-6m2", "cell": {"a": 3.02, "c": 14.014}, "sites": [["Mg", "1a", 0, 0, 0], ["Ti", "2g", 0, 0, 0.3414], ["Ti", "2h", "1/3", "2/3", 0.1781], ["Al", "1d", "1/3", "2/3", 0.5], ["N", "2i", "2/3", "1/3", 0.2582]]}}, "values": {"formation_energy_eV_per_atom": -1.15, "energy_above_hull_meV_per_atom": 41, "cohesive_energy_eV_per_atom": 5.35, "band_gap_eV": 0.0, "states_at_fermi_level_per_eV_per_atom": 0.5, "unenhanced_sommerfeld_coefficient_mJ_per_K2_per_mol_of_atoms": 1.17, "density_g_per_cm3": 4.08, "volume_Å3_per_atom": 13.79, "magnetic_order": "none", "dimensions_of_bonding": 3, "is_polar": false, "nearest_neighbours_Å": {"Ti–N": 2.06, "Ti–Al": 2.82, "Mg–Mg": 3.01}, "neighbours": {"Mg": "6 Mg at 3.01 Å and 6 Ti at 3.07 Å [anticuboctahedron]", "Ti1": "3 N at 2.09 Å, 3 Al at 2.82 Å and 9 Ti (3 at 2.87 and 6 at 3.01 Å)", "Ti2": "3 N at 2.06 Å, 9 Ti (3 at 2.87 and 6 at 3.01 Å) and 3 Mg at 3.07 Å", "Al": "6 Ti at 2.82 Å and 6 Al at 3.01 Å [anticuboctahedron]", "N": "6 Ti (3 at 2.06 and 3 at 2.09 Å) [NTi₆ octahedron, angles 87 to 94°]"}, "lowest_mixture_of_other_formulas": [{"formula": "Ti2AlN", "space_group": "P6_3/mmc", "share_of_atoms": 0.5, "formation_energy_eV_per_atom": -1.288, "structure_is_from": "the Materials Project"}, {"formula": "Ti2N", "space_group": "P4_2/mnm", "share_of_atoms": 0.375, "formation_energy_eV_per_atom": -1.458, "structure_is_from": "the Materials Project"}, {"formula": "Mg", "share_of_atoms": 0.125}], "energy_above_that_mixture_meV_per_atom": 41}, "notes_on_the_results": {"notes": ["Through its 3 N, each Ti shares edges with 3 Ti, and corners with 9 Ti (Ti–N–Ti 92 to 179°). That count leaves out Mg and Al.", "No lower state came from starting with parallel or opposed spins. The first, coarse run had moments, which died in the relaxation."]}, "run_times": {"relaxation_and_ground_state": ["The learned potential PET-MAD, first guess at the structure, which DFT may not use (8 atoms): 15 s on 4 vCPUs (AMD EPYC).", "r²SCAN single point, 8 runs (8 atoms): from 8 s (432 k-points, light settings) to 19 s (432 k-points, spin-polarised, light settings) on 4 vCPUs (AMD EPYC), summing to 1.8 min.", "r²SCAN single point, 4 runs (16 atoms, spin-polarised, light settings): from 14 s (288 k-points) to 22 s (216 k-points) on 16 vCPUs (AMD EPYC), summing to 71 s.", "r²SCAN relaxation, 2 runs (8 atoms, 432 k-points, spin-polarised, 5 steps): 12 s each on 16 vCPUs (AMD EPYC).", "r²SCAN single point with band energies (8 atoms, 507 k-points, bands at 174 k-points): 20 s on 4 vCPUs (AMD EPYC).", "Together these used 35 vCPU-minutes."]}}